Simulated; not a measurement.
{"formula": "Sr2NiMoO6", "space_group": "I4/m", "property": "magnetic ground state among collinear orders", "method": {"name": "r²SCAN+U (U = 2.4 eV on Ni and 2.7 eV on Mo)", "program": "dft", "known_error": "On oxides and halides with a U in our tests, it told rightly whether a magnet has a net moment or is an antiferromagnet in 158 of 184, missed measured ordered moments by 0.3 μB on average, and gave an order to 10 of 11 that really have none."}, "notes": ["The moments are spins alone, and a site's is that within a sphere whose radius is about 0.4 of its atom's shortest bond.", "A label such as O2 counts that element's sites, in the structure's order.", "In our tests on oxides of divalent Mn or Ni, the gap in r²SCAN with a U was mostly too narrow, by up to 1.8 eV."], "caution": "Some of these results are doubtful; see the notes after them.", "structure": {"cell": {"a": 5.541, "c": 7.948}, "sites": [["Sr", "4d", 0, 0.5, 0.25], ["Ni", "2a", 0, 0, 0], ["Mo", "2b", 0, 0, 0.5], ["O", "4e", 0, 0, 0.2589], ["O", "8h", 0.2228, 0.2949, 0]], "relaxed_in": "r²SCAN+U (U = 2.4 eV on Ni and 2.7 eV on Mo)", "starting_structure": "a measured one from the Crystallography Open Database"}, "values": {"magnetic_order": "antiferromagnetic", "kind_of_order_is_decided_in_this_method": true, "net_moment_μB_per_formula_unit": 0.0, "site_moments_μB": {"Ni": [1.7, -1.7], "O2": [0.03, -0.03]}, "list_of_orders": [{"order": "the ground state's order (spins opposed in half of the Ni–Ni pairs at 5.54 Å and half at 5.58 Å)", "energy_meV_per_magnetic_atom": -17.2}, {"order": "spins opposed in all of the Ni–Ni pairs at 5.54 Å and half at 5.58 Å", "energy_meV_per_magnetic_atom": -2.9}, {"order": "spins opposed in none of the Ni–Ni pairs at 5.54 Å and all at 5.58 Å", "energy_meV_per_magnetic_atom": -1.9}, {"order": "parallel spins", "energy_meV_per_magnetic_atom": 0}]}, "measured": ["The measured magnetic order of its Ni atoms is antiferromagnetic, k = (1/2, 0, 1/2), by neutron diffraction, on a powder, at low temperature (Martínez‐Lope et al., European Journal of Inorganic Chemistry, 2003).", "The measured ordered moment of its Ni atoms is 1.88 μB, at 20 K, by neutron diffraction, on a powder (Eriksson et al., Ferroelectrics, 2006).", "A real order can be non-collinear, or repeat over a longer distance than any of the few arrangements that are calculated.", "An ordered moment that is measured by neutrons includes the orbital part, and in an antiferromagnet is lowered by zero-point fluctuations of the spins, while a calculated one is the spin within a sphere."], "ground_state": {"method": "r²SCAN+U", "program": "dft", "energy_above_hull_meV_per_atom": 0}, "notes_on_the_results": {"notes": ["By their coarse meshes of k-points, the list's energies can be several meV off.", "Spins are opposed in half of the Ni–Ni pairs at 5.54 Å and in half at 5.58 Å. The spins form alternating (101) layers, 4.5 Å apart.", "This is the lowest state found from five collinear starts. The list's distances and energies, per Ni, are from rougher runs with fewer k-points, on the structure relaxed from parallel spins. With the full k-points, and relaxed only where that promised a gain, this state lies 17.2 meV per Ni below parallel spins. The list leaves out the state without moments, which lies at +2268."]}}